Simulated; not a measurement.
{"formula": "Bi7O5F11", "space_group": "C2", "property": "relaxed structure and ground state", "method": {"name": "BEEF-vdW", "program": "VASP 6.6.1", "in_general": "The crystal is relaxed with density functional theory in VASP, a plane-wave PAW code, using BEEF-vdW, a nonlocal van der Waals functional that was trained on molecules, solids and surfaces, with spin. DFT starts from a learned potential's guess (PET-MAD or PET-OMat) where that lies near the starting structure, and from the starting structure too where the guess goes far. A few collinear magnetic orders are tried wherever a moment survives, and the relaxation keeps the starting symmetry unless such an order lowers it. All this is at 0 K, for perfectly ordered crystals, without zero-point energy, spin–orbit coupling or a Hubbard U. VASP gives the energies, forces and stresses, and our own optimiser moves the atoms and the cell, with the stress corrected for the finite cutoff.", "caveats": ["Spin–orbit coupling, which is left out, may narrow this gap. In our tests on 266 insulators with bismuth, pooled over methods from PBE and r²SCAN to hybrids and G₀W₀, it took 0.45 eV off the gap in the median, and up to 1.7."]}, "structure": {"cell": {"a": 13.758, "b": 5.725, "c": 9.401, "beta": 96.14}, "sites": [["Bi", "2a", 0, 0, 0], ["Bi", "4c", 0.0673, 0.6135, 0.714], ["Bi", "4c", 0.1256, 0.0189, 0.4227], ["Bi", "4c", 0.1928, 0.6034, 0.1376], ["O", "2b", 0, 0.8097, 0.5], ["O", "4c", 0.058, 0.8305, 0.2259], ["O", "4c", 0.1052, 0.7331, 0.9501], ["F", "2b", 0, 0.3002, 0.5], ["F", "4c", 0.0588, 0.3425, 0.2159], ["F", "4c", 0.1458, 0.9652, 0.6925], ["F", "4c", 0.1802, 0.2473, 0.9846], ["F", "4c", 0.1912, 0.664, 0.4647], ["F", "4c", 0.2476, 0.9614, 0.247]], "relaxed_in": "BEEF-vdW", "starting_structure": "a measured one from the Crystallography Open Database", "before_relaxation": {"space_group": "C2", "cell": {"a": 13.524, "b": 5.529, "c": 9.189, "beta": 96.17}, "sites": [["Bi", "2a", 0, 0, 0], ["Bi", "4c", 0.0689, 0.6034, 0.7129], ["Bi", "4c", 0.1258, 0.0182, 0.4208], ["Bi", "4c", 0.1939, 0.5904, 0.1396], ["O", "2b", 0, 0.7394, 0.5], ["O", "4c", 0.076, 0.8084, 0.23], ["O", "4c", 0.101, 0.7234, 0.958], ["F", "2b", 0, 0.3204, 0.5], ["F", "4c", 0.053, 0.3134, 0.215], ["F", "4c", 0.141, 0.9934, 0.703], ["F", "4c", 0.181, 0.2354, 0.983], ["F", "4c", 0.195, 0.6744, 0.446], ["F", "4c", 0.245, 0.9864, 0.233]]}}, "values": {"volume_Å3_per_atom": 16.0, "density_g_per_cm3": 7.9, "formation_energy_eV_per_atom": -2.136, "band_gap_eV": 4.02, "least_direct_gap_eV": 4.02, "magnetic_order": "none"}, "measured": ["Measured at 293 K: a = 13.524 Å, b = 5.529 Å, c = 9.189 Å and β = 96.17° (European Journal of Solid State and Inorganic Chemistry 31, 943, 1994; COD 6000685). The relaxed volume is 7.8% larger. In the measured cell, the relaxed fractional coordinates put the farthest atom 0.36 Å from its measured place. One F atom's nearest neighbours in the measured crystal include O at 2.32 Å, and in the relaxed one those two lie 2.92 Å apart."], "notes_on_the_results": {"notes": ["Relaxed Bi₇O₅F₁₁: space group C2, 23 atoms in the primitive cell, 16.00 Å³ per atom, 7.90 g/cm³", "Neighbours: Bi1 has 4 O (2 at 2.19 and 2 at 2.39 Å) and 4 F (2 at 2.87 and 2 at 2.88 Å). Bi2 has 3 O (1 at 2.25, 1 at 2.33 and 1 at 2.40 Å) and 4 F at 2.30 to 2.78 Å [1 more F at 3.06 Å]. Bi3 has 6 F at 2.24 to 2.77 Å and 2 O at 2.25 and 2.28 Å. Bi4 has 2 O at 2.16 and 2.48 Å and 5 F at 2.34 to 2.71 Å [1 more F at 3.10 Å]. O1 and O2 have 4 Bi at 2.25 to 2.48 Å. O3 has 3 Bi (1 at 2.16, 1 at 2.19 and 1 at 2.33 Å). F1 and F2 have 4 Bi at 2.47 to 2.88 Å. F3 and F6 have 3 Bi at 2.30 to 2.71 Å. F4 has 3 Bi (1 at 2.34, 1 at 2.49 and 1 at 2.87 Å, the nearest two 124° apart). F5 has 2 Bi at 2.24 and 2.76 Å (133° apart). The shortest Bi–Bi distance is 3.62 Å.", "DFT ends in this structure both from the starting structure and from a learned potential's guess.", "Formation energy: −2.136 eV per atom, from rhombohedral Bi (space group R-3m), O₂ molecules and F₂ molecules.", "Magnetism: no moments survive from a start with parallel spins.", "Band gap (BEEF-vdW): 4.02 eV, direct, at the zone-boundary point k = (0, 0, 0.5). The valence bands are as high at a point near k = (0, 0.25, 0.5), to within 0.01 eV. Spin–orbit coupling, which is left out, may narrow this gap. In our tests on 266 insulators with bismuth, pooled over methods from PBE and r²SCAN to hybrids and G₀W₀, it took 0.45 eV off the gap in the median, and up to 1.7. Here k is in the reciprocal axes of the conventional cell."]}, "run_times": {"this_calculation": ["The learned potential PET-MAD, first guess at the structure, which DFT may not use (23 atoms): 12 s on 4 vCPUs (AMD EPYC).", "VASP, BEEF-vdW single point, 2 runs (23 atoms, 16 k-points, spin-polarised, light settings): 99 s each on 32 vCPUs (AMD EPYC).", "The learned potential PET-OMat, finite-difference Hessian to precondition DFT's relaxation, 4 runs (23 atoms): 14 to 17 s each on 4 vCPUs (AMD EPYC), summing to 63 s.", "VASP, BEEF-vdW relaxation, 4 runs (23 atoms): from 3.4 min (16 k-points, 3 steps) to 12 min (64 k-points, 3 steps) on 32 vCPUs, summing to 31 min.", "VASP, BEEF-vdW single point with band energies (23 atoms, 24 k-points, bands at 130 k-points): 12 min on 32 vCPUs (AMD EPYC).", "Together these used 25 vCPU-hours."]}}